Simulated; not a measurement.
{"formula": "Sr2NBr", "space_group": "P6_3/mmc", "property": "effective masses", "method": {"name": "r²SCAN+rVV10 without spin–orbit coupling or phonons, as the bare bands' conductivity masses, averaged over each edge's carriers at 300 K", "program": "The DFT code and BoltzTraP2 26.3.1", "known_error": "We have no test on bands as narrow as its holes', whose masses depend strongly on the functional, and whose real carriers often hop as small polarons, while in our tests the electrons' masses of 12 semiconductors were 8% off HSE06's."}, "notes": ["A carrier's mass is the harmonic mean over directions.", "The distance to the next band is the least at one k-point, among the states within 0.1 eV of the edge.", "Values are capped at 50 mₑ. A heavier mass is only rough, and the interpolation's noise can make it far too light.", "The remaining notes are on the crystal's structure and ground state.", "The gap in r²SCAN+rVV10 is typically 20 to 30% too narrow, by our tests."], "caution": "Some of these results are doubtful; see the notes after them.", "values": {"electron_mass_mₑ": 0.67, "electron_masses_by_direction_mₑ": {"in the ab plane": 0.59, "along c": 0.93}, "electron_density_of_states_mass_mₑ": 1.6, "effective_density_of_conduction_states_at_300_K_per_cm3": 4.8e+19, "conduction_bottom_at": "M", "distance_to_the_next_conduction_band_eV": 0.2, "hole_mass_mₑ": 15, "hole_masses_by_direction_mₑ": {"in the ab plane": 10, "along c": "over 50"}, "hole_density_of_states_mass_mₑ": 28, "effective_density_of_valence_states_at_300_K_per_cm3": 3.7e+21, "valence_top_at": "M", "distance_to_the_next_valence_band_eV": 0.0}, "structure": {"cell": {"a": 3.908, "c": 14.614}, "sites": [["Sr", "4f", "1/3", "2/3", 0.591], ["N", "2a", 0, 0, 0], ["Br", "2c", "1/3", "2/3", 0.25]], "relaxed_in": "r²SCAN+rVV10", "starting_structure": "a calculated one from the Alexandria database"}, "ground_state": {"method": "r²SCAN+rVV10", "program": "dft", "energy_above_hull_meV_per_atom": 0, "magnetic_order": "none"}, "notes_on_the_results": {"notes": ["Holes, whose edge lies at M: 10.5 mₑ in the ab plane and 78 along c, with a harmonic mean of 14.8. Their density-of-states mass, with all bands and valleys, is 28.1 mₑ. At the edge's own wavevector, the next band lies 0.01 eV lower. Among the states within 0.1 eV of the edge, that vertical distance falls to zero.", "HSE06 puts the conduction bottom at Γ, so the electrons' masses may differ from these.", "HSE06 puts the valence top at K, so the holes' masses may differ from these."]}, "run_times": {"this_property": ["r²SCAN+rVV10 single point with band energies, 2 runs (8 atoms, 72 k-points): 5 s (bands at 32 k-points) and 9 s (bands at 68 k-points) on 4 vCPUs (Intel Xeon).", "r²SCAN+rVV10 single point with band energies, 4 runs (8 atoms, 72 k-points): from 6 s (bands at 159 k-points) to 8 s (bands at 320 k-points) on 16 vCPUs (Intel Xeon), summing to 28 s.", "BoltzTraP2, band interpolation and Boltzmann transport (8 atoms, 8 bands, 356 irreducible k-points): 31 s on 4 vCPUs (AMD EPYC).", "Together these used 10 vCPU-minutes."]}}